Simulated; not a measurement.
{"formula": "ThTe", "space_group": "Pm-3m", "property": "Bader charges", "method": {"name": "r²SCAN+rVV10, with Bader's analysis of the density", "program": "our DFT code", "known_error": "In our tests on over 100 crystals, our DFT code's and VASP's mean charges of an element differed by 0.01 e in the median, and by about 0.3 e at most, in perchlorates, where our DFT code's match a calculation with all the electrons."}, "notes": ["A Bader charge is not an oxidation state: in a salt it's usually smaller, and in an alloy it also counts how the atoms share the space.", "Our own script averages the atoms' charges, and gives any maximum of the density on a bond between two like atoms of a non-metal or metalloid to those atoms.", "Electrons between the atoms, as in an electride, count as an atom's unless the density has a maximum there.", "The values leave out spin–orbit coupling."], "values": {"mean_charges_e": {"Th": 1.2, "Te": -1.2}, "mean_basin_volumes_Å3": {"Th": 26.1, "Te": 30.7}}, "structure": {"cell": {"a": 3.846}, "sites": [["Th", "1a", 0, 0, 0], ["Te", "1b", 0.5, 0.5, 0.5]], "relaxed_in": "r²SCAN+rVV10", "starting_structure": "a measured one from the Crystallography Open Database"}, "ground_state": {"method": "r²SCAN+rVV10", "program": "our DFT code", "energy_above_hull_meV_per_atom": 0, "magnetic_order": "none"}, "run_times": {"this_property": ["Our DFT code, r²SCAN+rVV10 single point with Bader charges (2 atoms, 3,456 k-points): 4 s on 4 vCPUs (AMD EPYC)."]}}